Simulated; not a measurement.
{"formula": "CaTaIr2Al", "space_group": "I-4m2", "property": "phonon-limited electrical resistivity", "method": {"name": "Harmonic phonons and their coupling to the electrons by linear response in PBEsol, with spin–orbit coupling, and then the Boltzmann equation, whose result our own script scales to the converged plasma energy", "program": "dft", "known_error": "In our tests on 16 heavy metals it gave 0.6 to 1.3 times the measured resistivities, and typically 0.85 times."}, "notes": ["The mesh of phonons stands for a supercell 12 Å wide. The electrons' smearing of 0.4 eV, with which the phonons were calculated, can hide a weak charge-density wave. For the sums over the Fermi surface, the phonons and their coupling were interpolated onto a much denser mesh.", "The resistivity that is given without an axis is the inverse of the conductivity's mean over directions, the mean free path is a mean too, and the plasma energy a root mean square.", "In our tests on 19 superconductors, which were without spin–orbit coupling, λ in PBEsol missed the value inferred from experiment by a factor of 1.4 on average.", "It's in PBEsol since we don't run r²SCAN's linear response with spin–orbit coupling."], "caution": "Some of these results are doubtful; see the notes after them.", "values": {"resistivity_300K_microohm_cm": 41, "resistivity_by_axis_300K_microohm_cm": {"a": 47, "c": 33}, "resistivity_rise_300K_percent_per_K": 0.35, "resistivity_77K_microohm_cm": 7.7, "resistivity_of_8nm_wire_along_best_of_three_axes_300K_microohm_cm": 45, "current_weighted_mean_free_path_300K_nm": 4.4, "drude_lifetime_300K_fs": 11, "electronic_thermal_conductivity_by_wiedemann_franz_300K_W_per_m_K": 18, "plasma_energy_eV": 3.3, "plasma_energy_by_axis_eV": {"a": 3.1, "c": 3.7}, "root_mean_square_fermi_speed_1e6_m_per_s": 0.37, "states_of_both_spins_at_fermi_level_per_eV_per_atom": 0.57, "electron_phonon_coupling_lambda": 0.36, "transport_electron_phonon_coupling": 0.38, "phonon_energy_below_which_half_of_the_transport_coupling_lies_meV": 12, "phonon_energy_below_which_half_of_the_resistivity_at_77K_lies_meV": 8.5}, "structure": {"cell": {"a": 4.155, "c": 11.151}, "sites": [["Ca", "2a", 0, 0, 0], ["Ta", "2c", 0, 0.5, 0.25], ["Ir", "4e", 0, 0, 0.3835], ["Al", "2d", 0, 0.5, 0.75]], "relaxed_in": "r²SCAN", "starting_structure": "a calculated one from the Alexandria database"}, "ground_state": {"method": "r²SCAN", "program": "dft", "energy_above_hull_meV_per_atom": 5, "magnetic_order": "none"}, "notes_on_the_results": {"notes": ["The values aren't for the structure given, but for the one to which it relaxes again in PBEsol without spin–orbit coupling, where its volume is 1.5% smaller.", "The density of states is averaged over much less than 0.1 eV, and a mean over that range differs from it.", "In μΩ cm, the resistivity is 1207 times the transport coupling, λ_tr, over the square of the plasma energy in eV, times 0.97 for how fully 300 K excites the phonons, and times 1.02 for the rest: the current favours the states that scatter least, and the bands change within kT of the Fermi level. The rise with temperature and the value at 77 K are by Ziman's formula, which at 77 K lay 10 to 80% above the full Boltzmann equation in our tests.", "The wire is a square one along c, the best of three directions at right angles, whose walls scatter every electron diffusely. Wires in other directions may differ: in our two tests on cubic metals, they gave up to 7% more in NiAl, and about twice as much in ReO₃.", "The mean free path isn't scaled to the converged plasma energy, and its convergence with the mesh for the Fermi surface wasn't checked. With an eighth of the points on the mesh for the Fermi surface, the resistivity comes out within 1%, and the wire's differs by under 1%. The full mesh's density of states is within 3% of the converged one. The phonons' own mesh wasn't refined. At q = (0.5, 0, 0.5) in the reciprocal axes of the cell that is given, where a distortion would double the primitive cell, the phonons are merely interpolated, so an instability there could be missed."]}, "run_times": {"this_property": ["PBEsol single point, 2 runs (5 atoms): 7 s (100 k-points) and 11 s (864 k-points) on 4 vCPUs (Intel Xeon).", "PBEsol relaxation (5 atoms, 400 k-points, 6 steps): 16 s on 4 vCPUs (Intel Xeon).", "PBEsol+SOC DFPT electron–phonon coupling with its ground state, Boltzmann resistivity and Eliashberg equations (5 atoms, 432 k-points, 16-point q-mesh, 8,192-point fine k- and q-mesh): 2.3 h on 60 vCPUs (Intel Xeon).", "Together these used 138 vCPU-hours."]}}